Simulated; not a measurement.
{"formula": "PuHCl5", "space_group": "C2/c", "property": "refractive index and optical absorption", "method": {"name": "r²SCAN+rVV10 by independent particles, moved to HSE06's gap, without excitons, local fields, phonons or spin–orbit coupling", "program": "dft", "known_error": "We have no test on magnets, and in our tests on 54 other crystals with direct gaps over 1.2 eV, it missed the refractive index measured below the gap by 3% on average."}, "notes": ["Spin–orbit coupling, which is left out, splits a partly filled f shell, and may change the gap and this spectrum markedly.", "The onsets share the error of HSE06's gap. We have no test on such magnets, and in our tests on four magnetic dioxides of actinides HSE06 missed the measured gap by 0.3 eV on average.", "The remaining notes are on the crystal's structure and ground state.", "A partly filled 5f shell has several states in r²SCAN, and a calculation can end in one that is up to 0.1 eV per atom above the lowest, with another gap and another ranking of the magnetic orders.", "r²SCAN puts the filled 5f levels of plutonium too high and the empty ones too low, so the real gap may be much wider than r²SCAN's, as it was by 1.5 to 2 eV in our tests of three dioxides.", "r²SCAN+rVV10 can choose the wrong magnetic order, or give one to a crystal that really has none."], "caution": "The crystal's structure or ground state is in some doubt; see the notes after the results.", "values": {"refractive_index_at_long_wavelengths": 1.91, "electronic_permittivity": 3.63, "refractive_index_at_589_nm": 2.0, "refractive_index_at_589_nm_by_polarisation": {"along b": 1.87, "at 25° from c": 1.96, "at 53° from a": 2.16}, "birefringence_at_long_wavelengths": 0.233, "birefringence_at_589_nm": 0.294, "abbe_number": null, "onset_of_direct_absorption_at_1_per_μm_eV": 2.48, "onset_above_band_gap_eV": 0.11, "onset_of_direct_absorption_at_10_per_μm_eV": 3.28, "direct_absorption_at_589_nm_per_μm": 0, "efficiency_of_an_ideal_solar_cell_0.5_μm_thick_by_direct_absorption_percent": 11.7}, "structure": {"cell": {"a": 12.524, "b": 6.59, "c": 9.803, "beta": 117.77}, "sites": [["Pu", "4a", 0, 0, 0], ["H", "4e", 0, 0.3355, 0.25], ["Cl", "4e", 0, 0.8326, 0.25], ["Cl", "8f", 0.0873, 0.3311, 0.4266], ["Cl", "8f", 0.2069, 0.1359, 0.1594]], "relaxed_in": "r²SCAN+rVV10", "starting_structure": "a calculated one from the Alexandria database"}, "ground_state": {"method": "r²SCAN+rVV10", "program": "dft", "energy_above_hull_meV_per_atom": 81, "magnetic_order": "ferromagnetic", "kind_of_order_is_decided_in_this_method": false}, "notes_on_the_results": {"notes": ["Every transition is moved up by 1.19 eV, which makes the least direct gap 2.46 eV, as in HSE06. The band gap in HSE06 is 2.38 eV, and without phonons nothing is absorbed between the two.", "The transition across r²SCAN+rVV10's least direct gap, at Γ, is forbidden or nearly so: its Kane energy 2|p|²/m is under 0.01 eV. No transition at that point up to 3.0 eV higher has a mean Kane energy of 1 eV.", "Some polarisation reaches 1 per μm at 2.47 eV, and at 2.56 eV all of them do, a spread of 0.09 eV. The first polarisation lies nearly perpendicular to the bc plane and the last along b, 90° apart.", "Up to 9 eV, the mean ε₂, smoothed by 0.1 eV, has 5 peaks, of which the lowest in energy and the most prominent are 1.3 at 3.4 eV, 2.4 at 5.5 eV, 2.4 at 6.7 eV and 2.8 at 8.4 eV.", "The mean index rises by 0.1175 from 656 to 486 nm, for an Abbe number of 8.5, which doesn't count, since the crystal absorbs at or near those wavelengths.", "Sunlight (AM1.5G) offers 7.8 mA/cm² above the band gap of 2.38 eV, of which a film 500 nm thick on a mirror, with no reflection at its front, absorbs 6.2 by direct transitions. With only the radiative loss of a perfect absorber with that gap, a film's efficiency would be 11.7%.", "In a magnet one shift for all transitions is crude, and those within an ion's own shell, which colour many such crystals, are missing. Local fields would lower the index and the absorption most for light polarised perpendicular to its chains. With Pu, spin–orbit coupling could lower the edge by anything from almost nothing to about 1.2 eV, and no value from this spectrum is corrected for that. If p, d or f levels of Pu form a band edge, spin–orbit coupling mixes them, which can brighten a weak or forbidden transition, though not one that parity forbids, and can shrink the spread between polarisations. r²SCAN+rVV10 misplaces the f levels of Pu, so the transitions from or to them are unreliable.", "The remaining notes are on the crystal's structure and ground state.", "The ground state's moments on plutonium are the spins alone, without the orbital moments that spin–orbit coupling brings. The real moments on plutonium, and their order, may be quite different, or they may vanish.", "The magnetic order is undecided, since the lowest states are too close to rank with confidence.", "The gap depends on the order: in r²SCAN+rVV10 and on the same k-points, another state, with opposed spins and no net moment, has a gap that is 0.10 eV wider."]}, "run_times": {"this_property": ["HSE06 single point with band energies, 2 runs (14 atoms, 30 k-points, bands at 5 k-points, spin-polarised): 7.9 to 8.8 min each on 16 vCPUs (Intel Xeon).", "PBEsol+U single point, 2 runs (14 atoms, 12 k-points, spin-polarised): 20 to 29 s each on 4 vCPUs (Intel Xeon).", "PBEsol+U search for the lowest filling of the orbitals (14 atoms, 12 k-points, spin-polarised, light settings): 65 s on 4 vCPUs (Intel Xeon).", "r²SCAN+rVV10 single point with independent-particle optics, 2 runs (14 atoms, 144 k-points, spin-polarised): 2.6 min (1 k-point for the optics, 46 empty bands) and 4.5 min (89 empty bands, k·p interpolation between the k-points) on 16 vCPUs.", "Together these used 6.5 vCPU-hours."]}}